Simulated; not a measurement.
{"formula": "RuZn2", "space_group": "I4_1/amd", "property": "electric field gradients and quadrupole couplings", "method": {"name": "r²SCAN", "program": "dft", "known_error": "In our tests on 74 crystals, none a known magnet or with a U, 83 quadrupole couplings lay typically 10% from the measured ones, but small ones can be far off, and in four salts with nearly degenerate d orbitals Fe's Mössbauer splittings were mostly 1.6 to 3 times too large."}, "notes": ["The gradients are for atoms at rest. Vzz is the tensor's principal value of largest size. A coupling is the size of eQVzz/h, for the isotope's tabulated quadrupole moment Q (Stone, IAEA, INDC(NDS)-0833, 2021). A site's number counts its element's sites in the structure's order.", "The gradients are those of the magnetic state, whose order, uneven filling of the orbitals or slight distortion can give a site a gradient or an asymmetry that the structure's symmetry forbids. Where it makes a site's atoms differ, the largest is given. An NQR line leaves out the hyperfine field of that order, which would split it.", "The remaining notes are on the crystal's structure and ground state.", "r²SCAN can give a metal moments that are too large, or that the real one lacks, and can choose the wrong order."], "caution": "Some of these results are doubtful; see the notes after them.", "structure": {"origin_choice": 2, "cell": {"a": 3.734, "c": 23.539}, "sites": [["Ru", "8e", 0, 0.25, 0.2984], ["Zn", "8e", 0, 0.25, 0.1249], ["Zn", "8e", 0, 0.25, 0.7871]], "relaxed_in": "r²SCAN", "starting_structure": "a calculated one from the Alexandria database"}, "values": {"sites": {"Ru": {"Vzz_1e21_V_per_m2": 2.37, "asymmetry": 0.6, "isotope": "101Ru", "quadrupole_coupling_size_MHz": 26.4, "highest_NQR_line_MHz": 7.45}, "Zn1": {"Vzz_1e21_V_per_m2": 8.66, "asymmetry": 0.26, "Vzz_axis": "at right angles to c", "isotope": "67Zn", "quadrupole_coupling_size_MHz": 25.6, "highest_NQR_line_MHz": 7.57}, "Zn2": {"Vzz_1e21_V_per_m2": 3.5, "asymmetry": 0.5, "Vzz_axis": "along c", "isotope": "67Zn", "quadrupole_coupling_size_MHz": 10.3, "highest_NQR_line_MHz": 2.96}}}, "ground_state": {"method": "r²SCAN", "program": "dft", "energy_above_hull_meV_per_atom": 62, "magnetic_order": "ferromagnetic"}, "notes_on_the_results": {"notes": ["At Ru, a coarser mesh of k-points may change the gradient by up to a quarter, or by 0.04 × 10²¹ V/m² where it is small.", "The remaining notes are on the crystal's structure and ground state.", "The ground state leaves out spin–orbit coupling, which is strong on Ru, and can change or remove the moments, and with them the order and any gap."]}, "run_times": {"this_property": ["r²SCAN single point with electric field gradients, 2 runs (12 atoms, spin-polarised): 32 s (675 k-points) and 1.9 min (1,152 k-points) on 16 vCPUs (Intel Xeon)."]}}